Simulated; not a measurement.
{"formula": "KCoF3", "space_group": "Pm-3m", "property": "the electronic and static permittivities, Born charges and optical vibrations at Γ", "method": {"name": "the dielectric response, starting from the crystal as relaxed in r²SCANh", "program": "our DFT code", "run_in": "PBEsol+U", "as_run": ["Perturbation theory here doesn't take r²SCANh with spin, so the crystal was relaxed again in PBEsol+U, with a U of 3.32 eV on Co. Its cell is then 0.7% larger, with the space group Imma, and its gap on the k-mesh is 3.26 eV."], "in_general": "Perturbation theory gives the electronic permittivity and Born charges, without dispersion corrections. Where it can't take the ground state's functional, the crystal is relaxed in another. Harmonic vibrations give the ions' part. Against measurements, r²SCAN's electronic permittivity was typically 5% off (HSE06's 2%), at worst 31% high or 66% low, and the top frequency 3%. Across 120 crystals, r²SCAN's static permittivity was typically 4% off below 20, and 21% above. Our DFT code gives the electrons' response and force constants. A repeat uses VASP. Our own scripts take slopes where VASP gives only forces or Berry phases, impose symmetry and sum rules, find the modes, and apply Gonze and Lee's formulas.", "caveats": ["In our tests on other crystals, without a U, PBEsol's electronic permittivity was typically 10% above measurement, and more at narrow gaps."]}, "notes": ["Our DFT code calculated the response to a field and the vibrations at Γ by perturbation theory in PBEsol+U, for the relaxed crystal, in its magnetic order."], "structure": {"cell": {"a": 4.048}, "sites": [["K", "1a", 0, 0, 0], ["Co", "1b", 0.5, 0.5, 0.5], ["F", "3c", 0, 0.5, 0.5]], "relaxed_in": "r²SCANh", "starting_structure": "a measured one from the Crystallography Open Database"}, "values": {"electronic_permittivity": 2.56, "static_permittivity": 8.3, "refractive_index": 1.599, "birefringence": 0.002, "lowest_optical_vibration_at_Γ_in_cm⁻¹": 35, "highest_vibration_at_Γ_without_the_longitudinal_shift_in_cm⁻¹": 524, "highest_vibration_at_Γ_with_the_longitudinal_shift_in_cm⁻¹": 524}, "notes_on_the_results": {"notes": ["Perturbation theory here doesn't take r²SCANh with spin, so the crystal was relaxed again in PBEsol+U, with a U of 3.32 eV on Co. Its cell is then 0.7% larger, with the space group Imma, and its gap on the k-mesh is 3.26 eV. In our tests on other crystals, without a U, PBEsol's electronic permittivity was typically 10% above measurement, and more at narrow gaps.", "Electronic permittivity ε∞, with the ions held: 2.56 along a, 2.55 along b and 2.56 along c, with a mean of 2.56. Well below the gap and above the vibrations, the mean gives a refractive index of 1.599, and the birefringence is 0.002.", "Born charges in e, as means over directions, with their range over an element's sites: K +1.21, Co +2.27, F −1.16.", "Static permittivity, with the ions free and the cell held: 8.07 along a, 8.30 along b and 8.62 along c, with a mean of 8.33. Of the 5.77 that the ions add to the mean, 1.08 comes from the vibration at 119 cm⁻¹ (kinetic energy 74% K and 16% F), 1.04 from that at 118 cm⁻¹ (75% K, 15% F and 11% Co) and 1.03 from that at 116 cm⁻¹ (75% K, 14% F and 11% Co). The polar vibrations' mean frequency, weighted by what each adds and taken over inverse squares, is 145 cm⁻¹.", "Optical vibrations at Γ, without the longitudinal shift, run from 35 to 524 cm⁻¹, and number 27. The lowest one's kinetic energy is 100% F, and the highest one's 100% F. With the field that a long polar wave brings, the polar vibrations reach 512 cm⁻¹ at most, so the highest frequency is still the 524 of one that isn't polar."]}, "run_times": {"this_calculation": ["Our DFT code, PBEsol+U single point, 8 runs (10 atoms, spin-polarised): from 4 s (48 k-points, light settings) to 21 s (4×4×4 k-mesh) on 4 vCPUs (AMD EPYC), summing to 72 s.", "Our DFT code, PBEsol+U search for the lowest filling of the orbitals, 3 runs (10 atoms, 16 k-points, spin-polarised, light settings): 4 to 29 s each on 4 vCPUs (AMD EPYC), summing to 59 s.", "Our DFT code, PBEsol+U relaxation (10 atoms, 4×4×4 k-mesh, spin-polarised, 7 steps): 54 s on 4 vCPUs (AMD EPYC).", "Our DFT code, PBEsol+U relaxation, 2 runs (10 atoms, spin-polarised): 21 s (4×4×4 k-mesh, 5 steps) and 25 s (300 k-points, 2 steps) on 16 vCPUs (AMD EPYC).", "Our DFT code, PBEsol+U single point with band energies, 2 runs (10 atoms, 300 k-points, spin-polarised): 11 s (bands at 136 k-points) and 16 s (bands at 78 k-points) on 16 vCPUs.", "Our DFT code, PBEsol+U single point with band energies (10 atoms, 300 k-points, bands at 11 k-points, spin-polarised): 20 s on 4 vCPUs (AMD EPYC).", "Our DFT code, PBEsol+U DFPT Γ-point phonons, permittivity and Born charges with their ground state (10 atoms, 4×4×4 k-mesh, spin-polarised): 74 s on 16 vCPUs (AMD EPYC).", "Together these used 53 vCPU-minutes."]}}